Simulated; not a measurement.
{"formula": "ZrPd5Sn", "space_group": "P4/mmm", "property": "orbital make-up of the electronic states", "method": {"name": "r²SCAN, with Löwdin's projections of the states", "program": "our DFT code", "known_error": "In our tests on 61 crystals, our DFT code and VASP agreed within 0.05 eV on a centre and 1 point on a share nine times in ten, but another choice of orbitals often changes a share by 10 to 60% of itself, and typically moves a centre by 0.1 eV, or by 0.3 for an early metal's d and 0.7 for a metal's p."}, "notes": ["Our DFT code projects the states on free atoms' orbitals, made orthogonal by Löwdin's method, and our own script averages over energy, so counts and shares are approximate.", "A shell's centre is the mean energy of the middle 80% of its filled states, over all its element's atoms, and its marks are the means around their 10% and 90% points. Its count includes its share of the bonds, so a formally empty shell has one too.", "Energies are from the Fermi level, and states are counted down to −12 eV, or −17 for Zr 4d, Sn 5s and Sn 5p. A shell may have gaps between its marks, so its centre is a mean and needn't be a level. Weight in a distant band can pull a mark far out, and the centre too.", "Densities of states are of both spins, and are converged to about 5%, except beside narrow peaks and in dips. Those at the Fermi level are averaged over about 0.1 eV, so beside a steep edge they take in its tail.", "The rest of the states lies in shells that aren't named, such as most elements' outer s, or in no orbital, as between the atoms. Most metals' empty p shells aren't projected on, so their neighbours' counts and shares take in part of that weight.", "These states are calculated without spin–orbit coupling, which would split Sn 5p."], "values": {"filled_shells": {"Zr 4d": {"electrons_per_atom": 2.7, "centre_eV": -3.7, "lower_mark_eV": -5.6, "upper_mark_eV": -1.3}, "Pd 4d": {"electrons_per_atom": 9.3, "centre_eV": -3.71, "lower_mark_eV": -5.4, "upper_mark_eV": -2.1}, "Sn 5s": {"electrons_per_atom": 1.4, "centre_eV": -8.42, "lower_mark_eV": -9.7, "upper_mark_eV": -2.9}, "Sn 5p": {"electrons_per_atom": 2.7, "centre_eV": -3.75, "lower_mark_eV": -6.0, "upper_mark_eV": -1.0}}, "states_at_the_fermi_level_per_eV_per_atom": 0.26, "mean_states_per_eV_per_atom_in_ranges_from_the_fermi_level": {"−1.5 to 0 eV": 0.23, "−0.3 to 0 eV": 0.14, "0 to 0.3 eV": 0.39, "0 to 1.5 eV": 0.68}, "shares_at_the_fermi_level_percent": {"Pd 4d": 33, "Sn 5p": 26, "Zr 4d": 17, "Sn 5s": 6, "the rest": 18}, "states_at_the_fermi_level_per_eV_per_atom_of_its_element": {"Zr 4d": 0.31, "Pd 4d": 0.12, "Sn 5s": 0.11, "Sn 5p": 0.46}}, "structure": {"cell": {"a": 4.049, "c": 7.403}, "sites": [["Zr", "1a", 0, 0, 0], ["Pd", "1c", 0.5, 0.5, 0], ["Pd", "4i", 0, 0.5, 0.2623], ["Sn", "1d", 0.5, 0.5, 0.5]], "relaxed_in": "r²SCAN", "starting_structure": "a calculated one from the Alexandria database"}, "ground_state": {"method": "r²SCAN", "program": "our DFT code", "energy_above_hull_meV_per_atom": 30, "magnetic_order": "none"}, "notes_on_the_results": {"notes": ["Within 1.5 eV of the Fermi level the density of states, per eV and atom and averaged over about 0.1 eV, is highest (1.62) at +0.80 eV. It stays above half of that from +0.68 to +1.03 eV. Within 1.5 eV of the Fermi level it is lowest (0.100) at −0.30 eV."]}, "run_times": {"this_property": ["Our DFT code, r²SCAN single point with density of states (7 atoms, 405 k-points, 2,304-point k-mesh for the density of states): 36 s on 4 vCPUs (AMD EPYC)."]}}